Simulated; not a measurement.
{"formula": "Sr4Pt2Au", "space_group": "R-3m", "property": "Bader charges", "method": {"name": "r²SCAN, with Bader's analysis of the density", "program": "our DFT code", "known_error": "In our tests on over 100 crystals, our DFT code's and VASP's mean charges of an element differed by 0.01 e in the median, and by about 0.3 e at most, in perchlorates, where our DFT code's match a calculation with all the electrons."}, "notes": ["Sites are numbered by element in the order of the structure's list, and are given only where an element's atoms differ by 0.05 e or more.", "A Bader charge is not an oxidation state: in a salt it's usually smaller, and in an alloy it also counts how the atoms share the space.", "Our own script averages the atoms' charges, and gives any maximum of the density on a bond between two like atoms of a non-metal or metalloid to those atoms.", "Electrons between the atoms, as in an electride, count as an atom's unless the density has a maximum there.", "The values leave out spin–orbit coupling."], "structure": {"cell": {"a": 5.229, "c": 25.765}, "sites": [["Sr", "6c", 0, 0, 0.1257], ["Sr", "6c", 0, 0, 0.376], ["Pt", "6c", 0, 0, 0.249], ["Au", "3a", 0, 0, 0]], "relaxed_in": "r²SCAN", "starting_structure": "a calculated one from the Alexandria database"}, "values": {"mean_charges_e": {"Sr": 1.29, "Pt": -1.98, "Au": -1.21}, "charges_of_unlike_sites_e": {"Sr1": 1.27, "Sr2": 1.32}, "mean_basin_volumes_Å3": {"Sr": 20.9, "Pt": 43.8, "Au": 32.2}}, "ground_state": {"method": "r²SCAN", "program": "our DFT code", "energy_above_hull_meV_per_atom": 59, "magnetic_order": "none"}, "run_times": {"this_property": ["Our DFT code, r²SCAN single point with Bader charges (7 atoms, 500 k-points): 18 s on 4 vCPUs (AMD EPYC)."]}}